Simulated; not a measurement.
{"formula": "Ca3(AsO4)2", "space_group": "C2/m", "property": "spin–orbit splittings at the band edges", "method": {"name": "r²SCAN with spin–orbit coupling", "program": "dft", "known_error": "In our tests on 11 semiconductors with no atom heavier than tellurium, r²SCAN's split-off energies were typically 5% under the measured ones (in Carrier and Wei, arXiv:cond-mat/0403409), while its gaps are usually too narrow, and its spin splittings have had only one test against measurement (Sakano et al., arXiv:1205.3005)."}, "notes": ["The bands, and so the gap, were made self-consistent with spin–orbit coupling, with no atom moved.", "The crystal has an inversion, which with time reversal keeps every level twofold, so no band's spins are split.", "Coordinates of k are in the reciprocal axes of the conventional cell.", "The remaining notes are on the crystal's structure and ground state.", "The gap in r²SCAN is typically 20 to 30% too narrow, by our tests."], "values": {"r²SCAN_gap_without_the_coupling_eV": 4.27, "r²SCAN_gap_with_the_coupling_eV": 4.27, "valence_top_at": "near k = (0.33, 0.03, 0.29)", "conduction_bottom_at": "Γ", "valence_spin_splitting_meV": 0, "valence_spin_splitting_coefficient_α_eV_Å": 0, "conduction_spin_splitting_meV": 0, "conduction_spin_splitting_coefficient_α_eV_Å": 0}, "structure": {"cell": {"a": 9.881, "b": 6.742, "c": 5.748, "beta": 113.12}, "sites": [["Ca", "2a", 0, 0, 0], ["Ca", "4h", 0, 0.2731, 0.5], ["As", "4i", 0.3154, 0, 0.8696], ["O", "4i", 0.1254, 0, 0.7336], ["O", "4i", 0.3602, 0, 0.1852], ["O", "8j", 0.1302, 0.292, 0.2328]], "relaxed_in": "r²SCAN", "starting_structure": "a calculated one from the Alexandria database"}, "ground_state": {"method": "r²SCAN", "program": "dft", "energy_above_hull_meV_per_atom": 54, "magnetic_order": "none"}, "notes_on_the_results": {"notes": ["Without the coupling, neither edge is a threefold level that lies clear of the other bands, so no split-off energy is given.", "The remaining notes are on the crystal's structure and ground state.", "The crystal lies 54 meV per atom above another structure of this formula, one from the Materials Project in space group R3."]}, "run_times": {"this_property": ["r²SCAN+SOC single point with band energies (13 atoms, 60 k-points, with a search for the band edges over many further k-points): 14 s on 16 vCPUs (AMD EPYC)."]}}